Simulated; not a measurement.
{"formula": "K4VF6", "space_group": "R-3c", "property": "band gap", "method": {"name": "HSE06, without phonons or spin–orbit coupling", "program": "dft", "known_error": "In our tests on 44 magnetic insulators of 3d metals, HSE06 missed the measured gap, mostly an edge of absorption, by 0.7 eV on average, and was usually too wide."}, "notes": ["Excitations within a partly filled d shell can absorb light far below this gap.", "Coordinates of k are in the reciprocal axes of the conventional cell.", "The remaining notes are on the crystal's structure and ground state.", "r²SCAN+U can choose the wrong magnetic order, or give one to a crystal that really has none."], "caution": "The crystal's structure or ground state is in some doubt; see the notes after the results.", "values": {"band_gap_eV": 3.18, "gap_type": "indirect, but nearly direct", "valence_top_at": "zone-boundary point k = (0, 0.5, 1)", "conduction_bottom_at": "Γ", "least_direct_gap_eV": 3.21, "least_direct_gap_at": "Γ", "sizes_of_the_largest_moments_within_atomic_spheres_μB": {"V": 2.28}}, "structure": {"cell": {"a": 10.059, "c": 12.583}, "sites": [["K", "6a", 0, 0, 0.25], ["K", "18e", 0.3649, 0, 0.25], ["V", "6b", 0, 0, 0], ["F", "36f", 0.0243, 0.1804, 0.4032]], "relaxed_in": "r²SCAN+U (U = 1 eV on V)", "starting_structure": "a calculated one from the Alexandria database"}, "ground_state": {"method": "r²SCAN+U", "program": "dft", "energy_above_hull_meV_per_atom": 6, "band_gap_eV": 2.29, "magnetic_order": "antiferromagnetic", "kind_of_order_is_decided_in_this_method": false}, "notes_on_the_results": {"notes": ["The remaining notes are on the crystal's structure and ground state.", "The magnetic order is undecided, since the lowest states are too close to rank with confidence.", "The gap depends on the order: in r²SCAN+U and on the same k-points, another state, with a net moment of 3.0 μB per formula unit, has a gap that is 0.07 eV narrower."]}, "run_times": {"this_property": ["HSE06 single point with band energies (22 atoms, 3×3×3 k-mesh, bands at 3 k-points, spin-polarised): 83 s on 16 vCPUs (Intel Xeon)."]}}